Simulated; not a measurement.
{"formula": "K2PuSe3", "space_group": "C2/m", "property": "effective masses", "method": {"name": "r²SCAN+rVV10 without spin–orbit coupling or phonons, as the bare bands' conductivity masses, averaged over each edge's carriers at 300 K", "program": "The DFT code and BoltzTraP2 26.3.1"}, "notes": ["A carrier's mass is the harmonic mean over directions.", "The distance to the next band is the least at one k-point, among the states within 0.1 eV of the edge.", "The moments are held in their order, which a real crystal may have lost at 300 K. Another order, even of nearly the same energy, can halve or double a heavy mass.", "Values are capped at 50 mₑ. A heavier mass is only rough, and the interpolation's noise can make it far too light.", "In reality an actinide's 5f bands are much changed by spin–orbit coupling and by correlation, which are left out, so the figures for any edge that is made of them are only a rough guide.", "The remaining notes are on the crystal's structure and ground state.", "A partly filled 5f shell has several states in r²SCAN, and a calculation can end in one that is up to 0.1 eV per atom above the lowest, with another gap and another ranking of the magnetic orders.", "r²SCAN puts the filled 5f levels of plutonium too high and the empty ones too low, so the real gap may be much wider than r²SCAN's.", "With spin–orbit coupling a gap in r²SCAN+rVV10 is usually too narrow, so it needn't be nearer the real one than the gap without.", "r²SCAN+rVV10 can choose the wrong magnetic order, or give one to a crystal that really has none."], "caution": "Some of these results are doubtful; see the notes after them.", "structure": {"cell": {"a": 7.476, "b": 13.087, "c": 7.907, "beta": 108.95}, "sites": [["K", "2a", 0, 0, 0], ["K", "2d", 0, 0.5, 0.5], ["K", "4g", 0, 0.3462, 0], ["Pu", "4h", 0, 0.1678, 0.5], ["Se", "4i", 0.2, 0, 0.7067], ["Se", "8j", 0.2429, 0.1861, 0.2884]], "relaxed_in": "r²SCAN+rVV10", "starting_structure": "a calculated one from the Alexandria database"}, "values": {"electron_mass_mₑ": 11, "electron_masses_by_direction_mₑ": {"along a": 5.2, "along b": 14, "normal to the ab plane": "over 50"}, "electron_density_of_states_mass_mₑ": 7.5, "effective_density_of_conduction_states_at_300_K_per_cm3": 5.1e+20, "distance_to_the_next_conduction_band_of_its_spin_eV": 0.02, "hole_mass_mₑ": 5.7, "hole_masses_by_direction_mₑ": {"along b": 2.5, "along a": 8.0, "normal to the ab plane": "over 50"}, "hole_density_of_states_mass_mₑ": 6.8, "effective_density_of_valence_states_at_300_K_per_cm3": 4.4e+20, "distance_to_the_next_valence_band_of_its_spin_eV": 0.01}, "ground_state": {"method": "r²SCAN+rVV10", "program": "dft", "energy_above_hull_meV_per_atom": 0, "magnetic_order": "antiferromagnetic", "kind_of_order_is_decided_in_this_method": false}, "notes_on_the_results": {"notes": ["Electrons: 5.22 mₑ along a, 14.1 along b and over 4400 normal to the ab plane, with a harmonic mean of 11.4. Their density-of-states mass, with all bands and valleys, is 7.49 mₑ. At the edge's own wavevector, the next band of its spin lies 0.12 eV higher. Among the states within 0.1 eV of the edge, that vertical distance falls to about 0.02 eV.", "Holes: 2.49 mₑ along b, 8.01 along a and 260 normal to the ab plane, with a harmonic mean of 5.66. Their density-of-states mass, with all bands and valleys, is 6.76 mₑ. At the edge's own wavevector, the next band of its spin lies 0.10 eV lower. Among the states within 0.1 eV of the edge, that vertical distance falls to about 0.01 eV.", "The gap of these bands, 0.55 eV, is well under HSE06's, 1.31, so their edges may be other states than the real ones, or have other shapes.", "The magnetic cell is twice as large as the crystal's primitive cell. That folds the bands, so the next band can be the same one, brought from another wavevector.", "The remaining notes are on the crystal's structure and ground state.", "The ground state's moments on plutonium are the spins alone, without the orbital moments that spin–orbit coupling brings. The real moments on plutonium, and their order, may be quite different, or they may vanish.", "The magnetic order is undecided, since the lowest states are too close to rank with confidence.", "The ground state's band edges weren't searched for again with spin–orbit coupling, so its gap with that may be too wide."], "on_the_method": {"known_error": "We have no test on magnets or on bands as narrow as its electrons' and holes', whose masses depend strongly on the functional, and whose real carriers often hop as small polarons."}}, "run_times": {"this_property": ["r²SCAN+rVV10 single point with band energies, 6 runs (24 atoms, 60 k-points, spin-polarised): from 16 min (bands at 320 k-points) to 24 min (bands at 1 k-point) on 16 vCPUs, summing to 1.9 h.", "BoltzTraP2, band interpolation and Boltzmann transport (24 atoms, 20 bands, 449 irreducible k-points): 13 s on 4 vCPUs (AMD EPYC).", "Together these used 30 vCPU-hours."]}}